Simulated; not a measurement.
{"formula": "BaSe", "space_group": "Fm-3m", "property": "the band gap in LAK, TASK, mTASK or HLE17, semilocal stand-ins for a hybrid", "method": {"name": "a meta-GGA made for gaps, starting from the crystal as relaxed in r²SCAN+rVV10", "program": "VASP 6.6.1", "settings": {"functional": "LAK"}, "run_in": "LAK", "in_general": "Each meta-GGA is self-consistent on the ground state's structure and magnetic order, without spin–orbit coupling. In our tests against measured gaps, mean errors for s–p semiconductors and wide-gap insulators were: TASK +0.1 and −0.5 eV, mTASK +0.4 and +0.5, LAK −0.2 and −2.4, HLE17 −0.3 and −1.7, and r²SCAN −0.6 and −2.5. All were low for oxides with empty d shells, and TASK averaged −0.7 in oxides and fluorides. VASP gives the levels, and our own scripts find the band edges. Any check in GPAW calls Libxc through a wrapper of our own for LAK and HLE17, and makes some of its PAW files afresh."}, "structure": {"cell": {"a": 6.608}, "sites": [["Ba", "4a", 0, 0, 0], ["Se", "4b", 0.5, 0.5, 0.5]], "relaxed_in": "r²SCAN+rVV10", "starting_structure": "a measured one from the Crystallography Open Database"}, "values": {"band_gap_in_LAK_in_eV": 2.49, "excess_of_the_least_direct_gap_over_the_band_gap_in_LAK_in_eV": 0.19}, "notes_on_the_results": {"notes": ["Band gap in LAK, by VASP, on the structure that r²SCAN+rVV10 gave: 2.49 eV, indirect, from Γ to X. The least direct gap is 2.68 eV, at X.", "Band gap in r²SCAN+rVV10 itself, by our DFT code in the ground state: 2.31 eV, indirect, from Γ to X."]}, "run_times": {"this_calculation": ["VASP, LAK ground state and band-edge search (2 atoms, 5×5×5 k-mesh): 39 s on 16 vCPUs (AMD EPYC)."]}}